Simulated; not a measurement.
{"step": "(EtCp)* → cyclo[C(CHCH3)CHCHCHCH]* + H*", "covered_by": "Si*, 18 in the cell, or 15.6 a nm²", "abbreviations": {"EtCp": "ethylcyclopentadienyl, C7H9"}, "face": "NiSi₂(111)", "about": "Part of a network of reactions for the thermal atomic layer deposition of NiSi2 on itself. The slab was cut from the crystal at rev-vdW-DF2's lattice (a = 5.437 Å), and is 10.9 Å thick, with its lowest 50% of atoms held and Si outermost. In rev-vdW-DF2 it had the lowest surface energy of 18 endings of 9 low-index faces that aren't polar, each in its smallest cell, at chemical potentials midway between those of the film's equilibria with its two neighbouring solids. In rev-vdW-DF2's tests of this slab with Cl, CO and an adatom, a finer k-mesh than the energies' moved an energy of adsorption by up to 0.02 eV (2.5%), a wider cell (where the site was the same) by 0.009 eV (1.1%), and more held layers by 0.01 eV (1.2%), where the percentages are of those energies' mean size.", "method": "Plane-wave PAW DFT in our DFT code. rev-vdW-DF2 made the structures and vibrations, from starts that learned potentials proposed, and r²SCAN+rVV10, optB88-vdW and RPBE are single points on those structures. optB88-vdW is close kin to rev-vdW-DF2, so their agreement shows little. RPBE has no dispersion, so it binds large fragments too weakly, to the slab and to each other. A star marks what is adsorbed. Energies are electronic, with no zero-point energy unless they say so. PET-MAD ran with D3 dispersion. The slab is Ni36Si72, with its lowest 54 atoms held, in a cell of 1.15 nm² by 32.5 Å, with a dipole correction. Its k-mesh is 2×2 shifted for structures and 3×3 shifted for energies, which are extrapolated from a Gaussian smearing of 0.2 eV. Each energy had a search for lower electronic states. rev-vdW-DF2's also tested for a magnet, and the other methods have spin only where it found one. In a bond or a structure the slab's atoms are marked (s) and the layer's (l), and z is from the slab's highest atom under the layer alone. Atoms count as bonded within 1.22 times the sum of their covalent radii plus 0.1 Å, and hollows of different stacking aren't told apart. Wavenumbers are with the slab held still, so by the reduced mass the stretch of a bond to one of its atoms is too low, by up to about half where that atom is much the lighter. The layer is held still too, so the stretch of a heavy atom's bond to one of its light atoms can be several times too low. The layer serves as the surface. Its atoms stay near their places in the lowest arrangement found in which all touch the slab, and none of the slab's moves by over about 1.8 Å. Each energy is taken against that layer alone. Whatever the equation names is added to the whole layer. Whether such a layer would form, or last at a process's temperature, isn't tested here. Each reactant and product is at its lowest found, in a cell of its own with the whole layer.", "the_layer_alone_in_rev-vdW-DF2": {"copies_by_their_bonds": {"Si to 1 Ni and 3 Si": 9, "Si to 1 Si": 9}, "contacts_of_bonding_length_between_copies": {"Si–Si": 27}}, "search": "The learned potential PET-MAD began 18 scans and 40 guesses with the bonds half made, and refined the lowest. DFT tried 2 of its lowest paths, and a lower one may exist. Moves between sites are taken to be faster than the step.", "known_errors": ["Against 15 barriers of small molecules on Ru, Rh, Ir and NiAl, derived from measurements (three are those of functionals that match molecular beams, one of them RPBE), the mean absolute error was 0.41 eV (46% of the mean size) in rev-vdW-DF2, 0.50 (55%) in r²SCAN+rVV10, 0.35 (39%) in optB88-vdW and 0.16 (18%) in RPBE. On average rev-vdW-DF2 put the 7 from the gas 0.56 eV (77%) too low, the 5 splittings on the surface 0.29 eV (31%) too low and the 3 recombinations 0.28 eV (22%) too high. In rev-vdW-DF2, 29 differences between them of over 0.2 eV (0.87 on average) were 58% off, and 86% had the right sign. So rev-vdW-DF2 missed our pass mark (0.2 eV and 25%, with differences under 50% off and 85% right in sign). RPBE met it. Trends between faces are barely tested. No measured case had a halogen, a precursor or a large ligand, or was on Mo or a silicide.", "That check is of clean faces. Among spectators only two values were checked, water's binding among O on Ru and CO's barrier to burning among O on Rh (with 0.44 of a layer, against the measured 0.5), and the mean absolute error was 0.18 eV (20% of the mean size) in rev-vdW-DF2, 0.33 (37%) in r²SCAN+rVV10, 0.18 (21%) in optB88-vdW and 0.27 (30%) in RPBE. These are too few for a pass.", "A lower arrangement may exist. A fragment that is no step's reactant has seldom had such a start.", "Of 161 random states and tops on covered faces, a search twice as long from another seed found one lower by over 0.1 eV for 29 (18%), by 1.12 eV at most, and only a higher one for 25. It found one for 1 of the 2 that had none.", "In 14 random cases with no spin in the narrower cells, VASP's r²SCAN+rVV10 gave the saddles' heights over their two ends within 0.008 eV of this program's on average (1.0% of their mean size), and 0.04 eV at worst."], "outcome": "The top is a saddle that was converged on DFT's forces, with a negative curvature along its mode. DFT relaxations from its two sides gave the structures before and after it. Those could stop at 0.05 eV/Å, so either may be a shelf and no true minimum.", "top_above_the_reactants_eV": {"covered": {"rev-vdW-DF2": 1.3, "r²SCAN+rVV10": 1.42, "optB88-vdW": 1.29, "RPBE": 1.47, "range": "0.18 eV, 13% of their mean size (0.13 eV without RPBE)"}, "clean": {"rev-vdW-DF2": 0.75, "r²SCAN+rVV10": 0.72, "optB88-vdW": 0.8, "RPBE": 0.98}}, "top_above_the_products_eV": {"covered": {"rev-vdW-DF2": 1.07, "r²SCAN+rVV10": 1.17, "optB88-vdW": 1.06, "RPBE": 0.91, "range": "0.26 eV, 25% of their mean size (0.11 eV without RPBE)"}, "clean": {"rev-vdW-DF2": 1.11, "r²SCAN+rVV10": 1.22, "optB88-vdW": 1.13, "RPBE": 1.07}}, "reaction_energy_eV": {"covered": {"rev-vdW-DF2": 0.23, "r²SCAN+rVV10": 0.25, "optB88-vdW": 0.23, "RPBE": 0.56, "range": "0.33 eV, 104% of their mean size (0.02 eV without RPBE)", "signs": "agree"}, "clean": {"rev-vdW-DF2": -0.36, "r²SCAN+rVV10": -0.5, "optB88-vdW": -0.33, "RPBE": -0.09}}, "rise_of_the_top_from_the_clean_face_eV": {"rev-vdW-DF2": 0.23, "r²SCAN+rVV10": 0.35, "optB88-vdW": -0.01, "RPBE": 0.14, "range": "0.36 eV, 197% of their mean size (0.36 eV without RPBE)", "signs": "too near zero to tell"}, "rates": {"about": "By transition-state theory, at kT/h over the highest in free energy of the top and the two sides, with no tunnelling, diffusion or count of equivalent paths. Where two fragments meet, a constant is per site, and is to be multiplied by both coverages. The adsorbate's atoms vibrate harmonically on a rigid slab, with imaginary modes and those under 50 cm⁻¹ raised to that, which understates the entropy of what is loosely bound. They leave out the layer's own vibrations and the entropy of its arrangements.", "°C": [200, 300, 400], "forward": {"rev-vdW-DF2_zero_point_change_to_the_top_eV": -0.19, "rev-vdW-DF2_prefactor_over_the_top_at_300_°C_per_s": "4.6e+12", "log10_rate_constant_per_s": {"rev-vdW-DF2": [0.8, 2.9, 4.5], "r²SCAN+rVV10": [-0.5, 1.9, 3.5], "optB88-vdW": [0.9, 3.0, 4.5], "RPBE": [-1.1, 1.4, 3.1], "range": [2.0, 1.6, 1.4], "range_without_RPBE": [1.4, 1.1, 1.0]}}, "backward": {"rev-vdW-DF2_zero_point_change_to_the_top_eV": -0.09, "rev-vdW-DF2_prefactor_over_the_top_at_300_°C_per_s": "8.1e+13", "log10_rate_constant_per_s": {"rev-vdW-DF2": [3.4, 5.3, 6.6], "r²SCAN+rVV10": [2.2, 4.4, 5.8], "optB88-vdW": [3.4, 5.3, 6.7], "RPBE": [5.1, 6.7, 7.8], "range": [2.9, 2.3, 2.0], "range_without_RPBE": [1.2, 0.9, 0.9]}}}, "in_rev-vdW-DF2": {"apart": {"(EtCp)*": "C to 1 Si", "cyclo[C(CHCH3)CHCHCHCH]*": "C to 1 Si (×2)", "H*": "H to 1 Si"}, "along_the_path": {"before": {"eV_against_the_top_on_the_structures_mesh": -1.27, "parting_C5–H7_Å": 1.11, "bonded": "C to 1 Si"}, "top": {"eV_against_the_top_on_the_structures_mesh": 0.0, "parting_C5–H7_Å": 1.9, "bonded": "H to 1 Si; C to 1 Si"}, "after": {"eV_against_the_top_on_the_structures_mesh": -0.16, "parting_C5–H7_Å": 2.78, "bonded": "H to 1 Si; C to 1 Si"}}, "at_the_top": {"bonds_to_the_slab_Å": {"H7–Si(l)": [1.58], "C15–Si(l)": [1.97]}, "own_bonds_Å": {"C1–C5": 1.5, "C5–C8": 1.39, "C8–C9": 1.42, "C9–C11": 1.42, "C11–C13": 1.38, "C8–C15": 1.51, "C13–C15": 1.48}, "bader_charge_e": -1.02, "bader_charges_e": {"C1": 0.03, "C5": -0.03, "C8": -0.03, "C9": -0.06, "C11": -0.03, "C13": -0.08, "C15": -0.56}, "work_function_eV": {"the_layer_alone": 4.77, "with_it": 4.02}, "wavenumbers_cm-1": "479i 50 66 93 112 131 136 187 233 329 439 462 562 607 665 687 702 761 801 807 863 906 926 956 974 988 1040 1075 1083 1184 1198 1295 1310 1353 1374 1408 1420 1439 1458 1583 2899 2958 2995 3002 3055 3105 3116 3128", "structure_Å": "C1 0.00 0.00 5.70; H2 -0.61 0.89 5.51; H3 0.43 0.11 6.72; H4 0.84 0.01 4.99; C5 -0.81 -1.26 5.60; H6 -1.79 -1.25 6.08; H7 -1.92 -0.74 4.15; C8 -0.25 -2.51 5.35; C9 -0.93 -3.75 5.43; H10 -2.00 -3.86 5.59; C11 0.00 -4.81 5.34; H12 -0.24 -5.87 5.40; C13 1.28 -4.30 5.17; H14 2.20 -4.87 5.09; C15 1.18 -2.83 5.02; H16 1.96 -2.21 5.50; Si(l) -2.34 -0.52 2.64; Si(l) 1.41 -2.70 3.07"}}, "doubts": ["Some of these results are doubtful; see the notes after them."], "notes_on_the_results": {"doubts": ["(EtCp)* moves an atom of the slab or the layer by 1.39 Å, so it doesn't simply lie on the face as that was cut.", "cyclo[C(CHCH3)CHCHCHCH]* moves an atom of the slab or the layer by 1.38 Å, so it doesn't simply lie on the face as that was cut.", "The top moves an atom of the slab or the layer by 1.41 Å, so it doesn't simply lie on the face as that was cut."]}, "run_times": ["a search for a fragment's layers with the learned potential PET-MAD (129 atoms): 3,088 s on 16 vCPUs (AMD EPYC).", "anneals by molecular dynamics, and relaxations with a learned potential, and not DFT (126 atoms): 99 s on one shared H100.", "relaxations with a learned potential, and not DFT (126 atoms): 1 s on one shared H100.", "rev-vdW-DF2 relaxation of a slab in our DFT code, 2 runs (126 atoms): 89 to 166 s each on 16 vCPUs (AMD EPYC, Intel Xeon).", "rev-vdW-DF2 single point on a slab in our DFT code, with a search for lower electronic states, 4 runs (126 to 142 atoms): 61 to 612 s each on 16 vCPUs (AMD EPYC, Intel Xeon).", "a search for a fragment's poses with the learned potential PET-MAD (142 atoms): 1,652 s on 16 vCPUs (AMD EPYC).", "a search for a step's saddles with the learned potential PET-MAD (142 atoms): 2,359 s on 16 vCPUs (Intel Xeon).", "rev-vdW-DF2 search for a saddle and its ends in our DFT code, with the learned potential PET-MAD choosing the steps (142 atoms): 1,709 s on 16 vCPUs (AMD EPYC).", "r²SCAN+rVV10 single point on a slab in our DFT code, with a search for lower electronic states, 2 runs (126 to 142 atoms): 208 to 257 s each on 16 vCPUs (AMD EPYC).", "optB88-vdW single point on a slab in our DFT code, with a search for lower electronic states, 2 runs (126 to 142 atoms): 73 to 178 s each on 16 vCPUs (AMD EPYC, Intel Xeon).", "RPBE single point on a slab in our DFT code, with a search for lower electronic states, 2 runs (126 to 142 atoms): 45 to 62 s each on 16 vCPUs (AMD EPYC).", "rev-vdW-DF2 force constants of an adsorbate by finite differences in our DFT code, 3 runs (142 atoms): 755 to 897 s each on 16 vCPUs (AMD EPYC, Intel Xeon)."]}